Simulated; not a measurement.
{"formula": "MgCdS2", "space_group": "I-42d", "property": "Pockels effect", "method": {"name": "r²SCAN perturbation theory for χ⁽²⁾, the Raman tensors, the Born charges and the vibrations at Γ, in a clamped cell at 0 K and at low optical frequency", "program": "The DFT code, with our own scripts for combining those by Veithen, Gonze and Ghosez's formula", "known_error": "In our tests on ten bulk crystals with gaps over 1.5 eV in r²SCAN, a main entry was typically 16% from the measured one and 0.6 to 1.3 times it, but three or four times off against films of AlN and GaN, and other entries were rougher."}, "notes": ["r is in Voigt's notation, with x, y and z along a, b and c. Symmetry gives the entries that aren't listed, and all change sign in the inverted crystal.", "Each largest value is over all polarisations of the light and directions of the field. The field's sense, which isn't given, is the one that makes r positive, and its parts' signs follow that.", "A field E changes the refractive index n by −n³rE/2.", "The remaining notes are on the crystal's structure and ground state.", "The gap in r²SCAN is typically 20 to 30% too narrow, by our tests."], "values": {"largest_r_pm_per_V": 2.04, "largest_n3r_pm_per_V": 19.5, "largest_n3r_over_the_permittivity_along_the_field_pm_per_V": 2.6, "of_the_largest_r": {"light_polarised": "at θ = 59° from z and φ = 45° from x", "field": "at θ = 47° from z and φ = 45° from x", "electrons_part_pm_per_V": 1.51, "ions_part_pm_per_V": 0.54, "clamped_permittivity_along_the_field": 7.51, "vibrations_that_give_most": [{"frequency_cm-1": 99, "part_pm_per_V": 0.41, "kinetic_energy": "34% on S, 33% on Cd and 33% on Mg"}, {"frequency_cm-1": 130, "part_pm_per_V": 0.22, "kinetic_energy": "42% on S, 37% on Mg and 22% on Cd"}, {"frequency_cm-1": 260, "part_pm_per_V": -0.18, "kinetic_energy": "83% on S and 11% on Cd"}]}, "r_pm_per_V": {"r63": -1.9, "r41": -1.69}, "electrons_parts_pm_per_V": {"r63": -1.31, "r41": -1.31}, "ions_parts_pm_per_V": {"r63": -0.58, "r41": -0.38}, "refractive_indices_for_light_polarised": {"across c": 2.122, "along c": 2.12}}, "structure": {"cell": {"a": 5.763, "c": 11.54}, "sites": [["Mg", "4a", 0, 0, 0], ["Cd", "4b", 0, 0, 0.5], ["S", "8d", 0.2351, 0.25, 0.125]], "relaxed_in": "r²SCAN", "starting_structure": "a calculated one from the Alexandria database"}, "ground_state": {"method": "r²SCAN", "program": "dft", "energy_above_hull_meV_per_atom": 16, "magnetic_order": "none"}, "notes_on_the_results": {"notes": ["The electrons' response keeps r²SCAN's own gap, which is about 2.7 eV on its k-mesh, though a mesh can miss the band edges. The cell is clamped, as above its acoustic resonances, so the part that a piezoelectric strain adds is left out.", "The product n³r is largest for about the same light and field as r.", "The ratio of n³r to the clamped permittivity along the field is largest for about the same light and field as r."]}, "run_times": {"this_property": ["r²SCAN DFPT Raman tensors and χ⁽²⁾ with their ground state (8 atoms, 4×4×4 k-mesh, 7×7×7 k-mesh for the density and further k-points of its own for the field's response): 1.9 min on 16 vCPUs (Intel Xeon).", "r²SCAN DFPT Γ-point phonons, permittivity and Born charges with their ground state (8 atoms, 75 k-points, further k-points of its own for the field's response): 14 s on 16 vCPUs (AMD EPYC).", "Together these used 34 vCPU-minutes."]}}